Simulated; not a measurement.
{"material": "amorphous Al₀.₆Si₀.₄O₁.₇ on InAlAs₂", "family": "amorphous insulators on silicon, germanium and other cubic channels", "design": {"channel": "InAlAs2", "host": "Al", "guest": "Si", "share": 0.4, "nitrogen": 0}, "what": "one cell of amorphous Al₀.₆Si₀.₄O₁.₇", "formula": "Al26O73Si17", "method": "Quenched from the melt with the learned potential PET-MAD, which also gave the vibrations, and relaxed with its cell in r²SCAN (our DFT code). The gap with vibrations is from one snapshot, so its difference from the gap at rest is noisy. A gap is at Γ. It passes over one filled level for every 20 anions, and up to as many empty ones that are spread over fewer than ten atoms. The optical permittivity is from r²SCAN in VASP.", "check_against_measurements": {"summary": "This method failed its check, against internal photoemission from one group on 12 channels and photoemission from seven groups on silicon. Between channels, a change in the insulator's conduction edge over the channel's valence edge was 0.68 eV off (root mean square), where 0.5 was allowed and predicting no change gives 0.70. A change of insulator was 0.69 eV off for electrons, against 0.64, and 0.87 for holes, against 0.92. Without silica, both were about twice as far off as predicting no change. Against internal photoemission, the conduction edges of insulators other than silica lay 0.5 eV too low on silicon, on average, and 0.5 eV too high on germanium. Barriers for holes were 0.7 eV too high on average, and Al₂O₃'s and HfO₂'s on silicon 0.9 to 2.3 eV too high. Nine of the alloy channels weren't compared, SiGe among them. The channel's gap, which the barrier for electrons subtracts, is unchecked, as are the density, the permittivity and the bonds.", "properties": {}}, "caveats": ["By our own rule, a cell is partly crystallised if its cations' strongest Bragg peak is over half a perfect crystal's. Glassy ones have 0.15 to 0.4 of it, and some lie between.", "The hybrid's gaps of these glasses can miss those of real films by about 2 eV either way. Silica's is 9.9 eV against a measured 8.9 (Afanas'ev and Stesmans, 2000)."], "quench_ps": 14.1, "partly_crystallised": false, "density_g_cm3": 2.431, "optical_permittivity_zz": 2.325, "gap_ev": {"r2scan": 4.564, "hse06": 5.659, "dielectric_dependent_pbe0": 8.269, "dielectric_dependent_pbe0_with_vibrations": 7.881}, "cations": {"Al": {"anions_around": 4.154, "median_bond_angstrom": 1.777}, "Si": {"anions_around": 4.0, "median_bond_angstrom": 1.615}}, "largest_force_left_ev_angstrom": 0.048, "structure_from_learned_potential": {"lattice_angstrom": [[11.684, 0.0, 0.0], [0.0, 11.684, 0.0], [0.0, 0.0, 11.684]], "sites_fractional": [["O", 0.4126, 0.7819, 0.0888], ["O", 0.0151, 0.1085, 0.7729], ["O", 0.0263, 0.9696, 0.0886], ["O", 0.5939, 0.3012, 0.0518], ["Al", 0.2733, 0.2811, 0.6086], ["O", 0.804, 0.1305, 0.7197], ["O", 0.2283, 0.0712, 0.9352], ["Al", 0.047, 0.4204, 0.1815], ["Si", 0.1022, 0.0696, 0.6728], ["Al", 0.6837, 0.9328, 0.4844], ["O", 0.378, 0.2425, 0.1133], ["Al", 0.1028, 0.0235, 0.4354], ["Al", 0.1461, 0.7756, 0.3584], ["O", 0.425, 0.0337, 0.7415], ["Al", 0.8627, 0.7908, 0.6089], ["O", 0.8522, 0.2577, 0.4171], ["Al", 0.8929, 0.0387, 0.0325], ["Si", 0.9296, 0.6504, 0.2743], ["Al", 0.1452, 0.8343, 0.8006], ["Al", 0.6941, 0.5408, 0.6185], ["O", 0.4359, 0.8271, 0.66], ["O", 0.0704, 0.9146, 0.3308], ["O", 0.8158, 0.8529, 0.7464], ["O", 0.8052, 0.6281, 0.3307], ["Al", 0.7474, 0.9997, 0.7539], ["Si", 0.1247, 0.7019, 0.5971], ["O", 0.5612, 0.2274, 0.6793], ["O", 0.6274, 0.7969, 0.4187], ["O", 0.8219, 0.9448, 0.1485], ["O", 0.3911, 0.1989, 0.5304], ["O", 0.2805, 0.363, 0.9448], ["Al", 0.2935, 0.9976, 0.8284], ["O", 0.9877, 0.156, 0.0094], ["Si", 0.5419, 0.4637, 0.4121], ["Si", 0.4845, 0.9496, 0.6357], ["O", 0.5042, 0.3857, 0.5225], ["Si", 0.381, 0.3577, 0.8539], ["Si", 0.8815, 0.8412, 0.8747], ["O", 0.0668, 0.3608, 0.0361], ["O", 0.1785, 0.9652, 0.7315], ["O", 0.8201, 0.8938, 0.5108], ["O", 0.2498, 0.0211, 0.4572], ["O", 0.6164, 0.1944, 0.465], ["O", 0.2026, 0.7237, 0.7156], ["O", 0.9826, 0.3031, 0.2421], ["Al", 0.7584, 0.0625, 0.2299], ["Si", 0.129, 0.4762, 0.4845], ["O", 0.9564, 0.2779, 0.6348], ["O", 0.9186, 0.2937, 0.8524], ["O", 0.4182, 0.632, 0.7959], ["O", 0.7502, 0.1105, 0.059], ["O", 0.2933, 0.8481, 0.8591], ["Si", 0.3501, 0.8491, 0.192], ["Al", 0.7785, 0.804, 0.1018], ["O", 0.7712, 0.6717, 0.5766], ["O", 0.6293, 0.5584, 0.748], ["Si", 0.9577, 0.2052, 0.3318], ["O", 0.8317, 0.7575, 0.9698], ["O", 0.462, 0.8748, 0.2796], ["O", 0.906, 0.7693, 0.1945], ["O", 0.5188, 0.0839, 0.0498], ["Al", 0.7249, 0.2614, 0.1018], ["Al", 0.8956, 0.3615, 0.531], ["O", 0.9783, 0.5485, 0.1959], ["Al", 0.6402, 0.0198, 0.9908], ["O", 0.038, 0.0117, 0.5678], ["O", 0.2193, 0.3735, 0.5087], ["O", 0.6303, 0.0506, 0.8441], ["O", 0.7684, 0.4245, 0.5702], ["O", 0.4507, 0.2274, 0.8942], ["O", 0.2109, 0.4126, 0.1909], ["O", 0.9017, 0.0838, 0.2757], ["O", 0.7097, 0.2049, 0.2427], ["O", 0.1238, 0.5648, 0.5911], ["Al", 0.5494, 0.7577, 0.0442], ["Al", 0.2899, 0.4773, 0.3015], ["Al", 0.5246, 0.1434, 0.7897], ["Si", 0.4887, 0.2178, 0.0349], ["O", 0.6288, 0.9608, 0.6324], ["O", 0.3921, 0.1268, 0.3188], ["Al", 0.9676, 0.9164, 0.2199], ["Si", 0.5946, 0.8505, 0.2924], ["O", 0.4848, 0.4437, 0.8787], ["Al", 0.2275, 0.3125, 0.0735], ["O", 0.003, 0.7548, 0.6338], ["Al", 0.1253, 0.0769, 0.0406], ["O", 0.1906, 0.7709, 0.4996], ["O", 0.1855, 0.1748, 0.1382], ["O", 0.1878, 0.5443, 0.3776], ["Al", 0.7137, 0.6686, 0.4359], ["Si", 0.3689, 0.0817, 0.4451], ["O", 0.0169, 0.829, 0.8666], ["Al", 0.3201, 0.117, 0.1895], ["O", 0.1958, 0.1664, 0.6528], ["O", 0.0017, 0.4342, 0.4574], ["O", 0.2994, 0.9734, 0.1563], ["O", 0.6037, 0.5722, 0.4799], ["O", 0.0212, 0.695, 0.3643], ["O", 0.841, 0.9742, 0.9066], ["O", 0.4312, 0.4915, 0.3337], ["Si", 0.9183, 0.2053, 0.7426], ["O", 0.6434, 0.8744, 0.0147], ["O", 0.8438, 0.332, 0.0565], ["O", 0.6468, 0.7687, 0.1899], ["Al", 0.7048, 0.2754, 0.3759], ["Si", 0.5314, 0.5718, 0.8446], ["Al", 0.3503, 0.75, 0.7542], ["O", 0.2554, 0.7733, 0.2564], ["O", 0.0702, 0.1614, 0.3922], ["O", 0.6392, 0.4018, 0.3387], ["Si", 0.5264, 0.2525, 0.5507], ["O", 0.5746, 0.6427, 0.957], ["O", 0.4655, 0.996, 0.5054], ["O", 0.3449, 0.3386, 0.7248], ["O", 0.6678, 0.9731, 0.3223], ["Si", 0.9544, 0.2924, 0.9854]]}, "structure_after_r2scan": {"lattice_angstrom": [[11.45, -0.051, 0.032], [-0.051, 11.862, -0.203], [0.032, -0.203, 11.809]], "sites_fractional": [["O", 0.4053, 0.7867, 0.0837], ["O", 0.0139, 0.1085, 0.7701], ["O", 0.03, 0.9672, 0.0868], ["O", 0.5963, 0.2981, 0.0553], ["Al", 0.2715, 0.2804, 0.6128], ["O", 0.7998, 0.1296, 0.7224], ["O", 0.2319, 0.0759, 0.9349], ["Al", 0.0478, 0.4194, 0.1837], ["Si", 0.1014, 0.0681, 0.6696], ["Al", 0.6845, 0.9304, 0.4811], ["O", 0.3788, 0.2418, 0.1161], ["Al", 0.0989, 0.0275, 0.4318], ["Al", 0.1426, 0.782, 0.3567], ["O", 0.425, 0.0374, 0.737], ["Al", 0.8651, 0.7935, 0.6055], ["O", 0.8516, 0.2568, 0.4205], ["Al", 0.8941, 0.0353, 0.0366], ["Si", 0.926, 0.65, 0.2667], ["Al", 0.1468, 0.8374, 0.792], ["Al", 0.6965, 0.5464, 0.6189], ["O", 0.4402, 0.8302, 0.6555], ["O", 0.064, 0.9156, 0.3294], ["O", 0.8156, 0.8565, 0.7427], ["O", 0.799, 0.6327, 0.3251], ["Al", 0.7461, 0.999, 0.7516], ["Si", 0.1301, 0.7042, 0.5917], ["O", 0.5617, 0.2291, 0.6818], ["O", 0.6233, 0.7955, 0.4144], ["O", 0.8242, 0.941, 0.1495], ["O", 0.3903, 0.199, 0.5321], ["O", 0.2864, 0.3625, 0.953], ["Al", 0.2941, 0.0018, 0.8256], ["O", 0.9897, 0.1502, 0.0102], ["Si", 0.5432, 0.4592, 0.4193], ["Si", 0.484, 0.9528, 0.6316], ["O", 0.5058, 0.3843, 0.5281], ["Si", 0.3837, 0.3582, 0.8573], ["Si", 0.8804, 0.8441, 0.8706], ["O", 0.0691, 0.3537, 0.0407], ["O", 0.1781, 0.9677, 0.728], ["O", 0.8214, 0.8891, 0.5075], ["O", 0.2491, 0.0209, 0.4495], ["O", 0.6168, 0.1934, 0.4685], ["O", 0.2102, 0.7294, 0.7072], ["O", 0.9872, 0.3076, 0.2508], ["Al", 0.7578, 0.0597, 0.2309], ["Si", 0.1284, 0.4724, 0.491], ["O", 0.9516, 0.2781, 0.6421], ["O", 0.9179, 0.2879, 0.8599], ["O", 0.4222, 0.6412, 0.7994], ["O", 0.7488, 0.104, 0.0647], ["O", 0.2961, 0.8561, 0.853], ["Si", 0.3454, 0.8542, 0.189], ["Al", 0.7764, 0.8032, 0.0953], ["O", 0.773, 0.6741, 0.5736], ["O", 0.6336, 0.5668, 0.749], ["Si", 0.9593, 0.2087, 0.3329], ["O", 0.8293, 0.7608, 0.9617], ["O", 0.4593, 0.8768, 0.277], ["O", 0.9057, 0.7632, 0.1845], ["O", 0.5143, 0.0843, 0.043], ["Al", 0.7238, 0.2537, 0.1103], ["Al", 0.8918, 0.3572, 0.539], ["O", 0.9739, 0.5442, 0.1922], ["Al", 0.6385, 0.0174, 0.9885], ["O", 0.0361, 0.0111, 0.5637], ["O", 0.2198, 0.3742, 0.5195], ["O", 0.6283, 0.0478, 0.8439], ["O", 0.7661, 0.426, 0.5767], ["O", 0.4555, 0.2313, 0.8941], ["O", 0.2129, 0.411, 0.1915], ["O", 0.9023, 0.0926, 0.2699], ["O", 0.702, 0.1982, 0.2467], ["O", 0.1248, 0.5695, 0.5905], ["Al", 0.5452, 0.7599, 0.0436], ["Al", 0.2896, 0.471, 0.305], ["Al", 0.5284, 0.145, 0.7889], ["Si", 0.4883, 0.2168, 0.0333], ["O", 0.631, 0.9635, 0.6285], ["O", 0.3967, 0.1282, 0.32], ["Al", 0.9713, 0.9065, 0.211], ["Si", 0.5931, 0.8484, 0.2902], ["O", 0.4864, 0.4495, 0.8745], ["Al", 0.2292, 0.3086, 0.0763], ["O", 0.0082, 0.7609, 0.631], ["Al", 0.1295, 0.0745, 0.0423], ["O", 0.1942, 0.768, 0.4923], ["O", 0.1853, 0.174, 0.1419], ["O", 0.1826, 0.5324, 0.3807], ["Al", 0.7107, 0.6697, 0.4358], ["Si", 0.3704, 0.0831, 0.4436], ["O", 0.0184, 0.833, 0.862], ["Al", 0.3221, 0.1191, 0.1922], ["O", 0.1953, 0.1641, 0.6492], ["O", 0.9985, 0.4301, 0.469], ["O", 0.297, 0.9773, 0.157], ["O", 0.6035, 0.5713, 0.4836], ["O", 0.0198, 0.6966, 0.3556], ["O", 0.8394, 0.974, 0.9088], ["O", 0.4314, 0.4853, 0.3417], ["Si", 0.9162, 0.2043, 0.7461], ["O", 0.6391, 0.8757, 0.0151], ["O", 0.8454, 0.3221, 0.0664], ["O", 0.6437, 0.7688, 0.1844], ["Al", 0.7032, 0.2711, 0.3781], ["Si", 0.5339, 0.5765, 0.8457], ["Al", 0.3575, 0.7555, 0.7521], ["O", 0.2487, 0.7798, 0.2512], ["O", 0.0709, 0.164, 0.3951], ["O", 0.642, 0.3972, 0.3455], ["Si", 0.5274, 0.2533, 0.5551], ["O", 0.5767, 0.643, 0.9614], ["O", 0.4656, 0.9977, 0.5039], ["O", 0.3416, 0.3362, 0.7312], ["O", 0.6701, 0.9686, 0.3235], ["Si", 0.9551, 0.2839, 0.9908]]}, "run_times": ["r²SCAN and HSE06 on the channel's crystal in our DFT code (8 atoms): 322 s on 16 vCPUs (Intel Xeon).", "melt, quench and vibrations of the glass with PET-MAD, 6 runs (116 atoms): 2,317 to 2,415 s each on 4 vCPUs (AMD EPYC).", "r²SCAN relaxation of the glass in our DFT code, 6 runs (116 atoms): 118 to 211 s each on 16 vCPUs (AMD EPYC, Intel Xeon).", "levels of the glass in our DFT code, once with HSE06 and twice with dielectric-dependent PBE0, 6 runs (116 atoms): 167 to 314 s each on 16 vCPUs (AMD EPYC, Intel Xeon).", "melt and quench of the insulator on the channel with PET-MAD, 10 runs (262 atoms): 750 to 1,568 s each on 16 vCPUs (AMD EPYC, Intel Xeon).", "r²SCAN relaxation of the stack in our DFT code, 10 runs (262 atoms): 195 to 377 s each on 16 vCPUs (AMD EPYC, Intel Xeon)."]}